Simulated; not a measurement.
{"formula": "Na4Zr2Si3O12", "space_group": "R-3c", "property": "effective masses", "method": {"name": "r²SCAN without spin–orbit coupling or phonons, as the bare bands' conductivity masses, averaged over each edge's carriers at 300 K", "program": "The DFT code and BoltzTraP2 26.3.1", "known_error": "In our tests against HSE06 with spin–orbit coupling, r²SCAN's mean masses were 8% off for the electrons of 12 semiconductors and 13% off for the holes of nine, which were mostly too light."}, "notes": ["A carrier's mass is the harmonic mean over directions.", "The distance to the next band is the least at one k-point, among the states within 0.1 eV of the edge.", "The remaining notes are on the crystal's structure and ground state.", "A measured crystal that otherwise matches it is reported with a distortion to a lower symmetry, which the calculated one lacks.", "The gap in r²SCAN is typically 20 to 30% too narrow, by our tests."], "values": {"electron_mass_mₑ": 0.59, "electron_masses_by_direction_mₑ": {"in the ab plane": 0.57, "along c": 0.64}, "electron_density_of_states_mass_mₑ": 0.56, "effective_density_of_conduction_states_at_300_K_per_cm3": 1.1e+19, "conduction_bottom_at": "Γ", "distance_to_the_next_conduction_band_eV": 0.07, "hole_mass_mₑ": 2.3, "hole_masses_by_direction_mₑ": {"in the ab plane": 1.7, "along c": 6.7}, "hole_density_of_states_mass_mₑ": 2.5, "effective_density_of_valence_states_at_300_K_per_cm3": 9.9e+19, "valence_top_at": "Γ", "distance_to_the_next_valence_band_eV": 0.03}, "structure": {"cell": {"a": 9.225, "c": 21.987}, "sites": [["Na", "6b", 0, 0, 0], ["Na", "18e", 0.3675, 0, 0.25], ["Zr", "12c", 0, 0, 0.146], ["Si", "18e", 0.7022, 0, 0.25], ["O", "36f", 0.012, 0.2003, 0.6902], ["O", "36f", 0.0176, 0.1844, 0.417]], "relaxed_in": "r²SCAN", "starting_structure": "a measured one from the Crystallography Open Database"}, "ground_state": {"method": "r²SCAN", "program": "dft", "energy_above_hull_meV_per_atom": 2, "magnetic_order": "none"}, "notes_on_the_results": {"notes": ["The remaining notes are on the crystal's structure and ground state.", "The crystal's relaxation began in space group R3c with 42 atoms in the primitive cell, and ended within 0.03 Å of the higher symmetry of space group R-3c."]}, "run_times": {"this_property": ["r²SCAN single point with band energies, 6 runs (42 atoms, 3×3×3 k-mesh): from 16 s (bands at 16 k-points) to 2.6 min (bands at 320 k-points) on 16 vCPUs (AMD EPYC), summing to 7.0 min.", "BoltzTraP2, band interpolation and Boltzmann transport (42 atoms, 13 bands, 222 irreducible k-points): 8 s on 4 vCPUs (AMD EPYC).", "Together these used 1.9 vCPU-hours."]}}